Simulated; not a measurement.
{"formula": "Mn3N2", "space_group": "R-3c", "property": "electric field gradients and quadrupole couplings", "method": {"name": "r²SCAN", "program": "dft", "known_error": "In our tests on 74 crystals, none a known magnet or with a U, 83 quadrupole couplings lay typically 10% from the measured ones, but small ones can be far off, and in four salts with nearly degenerate d orbitals Fe's Mössbauer splittings were mostly 1.6 to 3 times too large."}, "notes": ["The gradients are for atoms at rest. Vzz is the tensor's principal value of largest size. A coupling is the size of eQVzz/h, for the isotope's tabulated quadrupole moment Q (Stone, IAEA, INDC(NDS)-0833, 2021).", "The remaining notes are on the crystal's structure and ground state.", "r²SCAN can give a metal moments that are too large, or that the real one lacks, and can choose the wrong order.", "r²SCAN's large moments on Mn made several metals' volumes over 5% too large in our tests."], "caution": "Some of these results are doubtful; see the notes after them.", "values": {"sites": {"Mn": {"Vzz_1e21_V_per_m2": 6.27, "asymmetry": 0.94, "isotope": "55Mn", "quadrupole_coupling_size_MHz": 50.0, "highest_NQR_line_MHz": 13.3}, "N": {"Vzz_1e21_V_per_m2": 0.55, "asymmetry": 0.42, "isotope": "14N", "quadrupole_coupling_size_MHz": 0.274, "highest_NQR_line_MHz": 0.234}}}, "structure": {"cell": {"a": 5.073, "c": 14.455}, "sites": [["Mn", "18e", 0.324, 0, 0.25], ["N", "12c", 0, 0, 0.1556]], "relaxed_in": "r²SCAN", "starting_structure": "a calculated one from the Alexandria database"}, "ground_state": {"method": "r²SCAN", "program": "dft", "energy_above_hull_meV_per_atom": 115, "magnetic_order": "antiferromagnetic"}, "notes_on_the_results": {"notes": ["By Löwdin's projections, Mn's d orbitals hold 5.51 electrons, and dxy + dx²−y² − (dxz + dyz)/2 − dz² is −0.01, with z along the axis of Vzz. These counts move charge from anions to cations, so they compare only between sites with like neighbours, and to about 0.03 electron. A positive imbalance makes Vzz more positive, but uneven p orbitals, which aren't counted, often outweigh it.", "At N, a coarser mesh of k-points may change the gradient by up to a quarter, or by 0.04 × 10²¹ V/m² where it is small.", "The gradients are those of the magnetic state, whose order, uneven filling of the orbitals or slight distortion can give a site a gradient or an asymmetry that the structure's symmetry forbids. Where it makes a site's atoms differ, the largest is given. Vzz runs from +5.16 to +6.27 at Mn. An NQR line leaves out the hyperfine field of that order, which would split it.", "Where the asymmetry is near 1, Vzz's sign and axis say little.", "The remaining notes are on the crystal's structure and ground state.", "The crystal lies 115 meV per atom above another structure of this formula, one from the Materials Project in space group I4/mmm.", "In its magnetic order, a distortion strains the crystal by up to 1.8% and shifts atoms by up to 0.05 Å, which is averaged out in the structure that is given."]}, "run_times": {"this_property": ["r²SCAN single point with electric field gradients, 2 runs (20 atoms, spin-polarised): 85 s (420 k-points) and 2.5 min (880 k-points) on 16 vCPUs (AMD EPYC).", "r²SCAN single point (20 atoms, 420 k-points, spin-polarised): 91 s on 16 vCPUs (AMD EPYC).", "Together these used 88 vCPU-minutes."]}}